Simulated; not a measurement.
{"formula": "La3CeO4Cl4", "space_group": "Pmm2", "property": "electric field gradients and quadrupole couplings", "method": {"name": "r²SCAN+U (U = 1 eV on Ce)", "program": "dft", "known_error": "In our tests on 74 crystals, none a known magnet or with a U, 83 quadrupole couplings lay typically 10% from the measured ones, but small ones can be far off, and in four salts with nearly degenerate d orbitals Fe's Mössbauer splittings were mostly 1.6 to 3 times too large."}, "notes": ["The gradients are for atoms at rest. Vzz is the tensor's principal value of largest size. A coupling is the size of eQVzz/h, for the isotope's tabulated quadrupole moment Q (Stone, IAEA, INDC(NDS)-0833, 2021). A site's number counts its element's sites in the structure's order.", "Spin–orbit coupling is left out, which can move the gradients at and beside Ce. In our tests it moved some heavy elements' by next to nothing, and Bi's in Bi₂Se₃ by over half.", "The gradients are those of the magnetic state, whose order, uneven filling of the orbitals or slight distortion can give a site a gradient or an asymmetry that the structure's symmetry forbids. Where it makes a site's atoms differ, the largest is given. An NQR line leaves out the hyperfine field of that order, which would split it.", "The remaining notes are on the crystal's structure and ground state.", "In our tests on UO₂, CeO₂ and CeF₃, the gap in r²SCAN+U was about 1 to 3 eV too narrow (against the measured gaps in Chen and Kaltsoyannis, J. Phys. Chem. C 126, 11426, 2022; Lukens et al., Chemical Science, 2023; and Itoh et al., Journal of Luminescence, 2009).", "r²SCAN+U can choose the wrong magnetic order, or give one to a crystal that really has none."], "caution": "Some of these results are doubtful; see the notes after them.", "structure": {"cell": {"a": 4.111, "b": 8.211, "c": 6.937}, "sites": [["La", "1a", 0, 0, 0], ["La", "2h", 0.5, 0.2506, 0.3501], ["Ce", "1b", 0, 0.5, 0.0034], ["O", "1c", 0.5, 0, 0.1753], ["O", "1d", 0.5, 0.5, 0.1728], ["O", "2g", 0, 0.2517, 0.175], ["Cl", "1a", 0, 0, 0.5432], ["Cl", "1b", 0, 0.5, 0.5446], ["Cl", "2h", 0.5, 0.2507, 0.8074]], "relaxed_in": "r²SCAN+U (U = 1 eV on Ce)", "starting_structure": "a guess, made by putting other elements into another crystal's structure, and relaxing or resizing it with learned potentials"}, "values": {"sites": {"La1": {"Vzz_1e21_V_per_m2": 5.93, "asymmetry": 0.09, "isotope": "139La", "quadrupole_coupling_size_MHz": 29.5, "highest_NQR_line_MHz": 6.32}, "La2": {"Vzz_1e21_V_per_m2": 5.47, "asymmetry": 0.06, "isotope": "139La", "quadrupole_coupling_size_MHz": 27.3, "highest_NQR_line_MHz": 5.84}, "Ce": {"Vzz_1e21_V_per_m2": null}, "O1": {"Vzz_1e21_V_per_m2": 0.166, "asymmetry": 0.34, "isotope": "17O", "quadrupole_coupling_size_MHz": 0.102, "highest_NQR_line_MHz": 0.03}, "O2": {"Vzz_1e21_V_per_m2": -0.25, "asymmetry": 0.94, "isotope": "17O", "quadrupole_coupling_size_MHz": 0.154, "highest_NQR_line_MHz": 0.041}, "O3": {"Vzz_1e21_V_per_m2": -0.26, "asymmetry": 0.05, "isotope": "17O", "quadrupole_coupling_size_MHz": 0.161, "highest_NQR_line_MHz": 0.048}, "Cl1": {"Vzz_1e21_V_per_m2": -0.61, "asymmetry": 0.04, "Vzz_axis": "along c (towards a neighbouring La)", "isotope": "35Cl", "quadrupole_coupling_size_MHz": 1.2, "highest_NQR_line_MHz": 0.602}, "Cl2": {"Vzz_1e21_V_per_m2": -0.57, "asymmetry": 0.11, "Vzz_axis": "along c (towards a neighbouring Ce)", "isotope": "35Cl", "quadrupole_coupling_size_MHz": 1.12, "highest_NQR_line_MHz": 0.562}, "Cl3": {"Vzz_1e21_V_per_m2": -0.74, "asymmetry": 0.25, "Vzz_axis": "along c (towards a neighbouring La)", "isotope": "35Cl", "quadrupole_coupling_size_MHz": 1.45, "highest_NQR_line_MHz": 0.734}}}, "ground_state": {"method": "r²SCAN+U", "program": "dft", "energy_above_hull_meV_per_atom": 0, "magnetic_order": "ferromagnetic", "kind_of_order_is_decided_in_this_method": false}, "notes_on_the_results": {"notes": ["In 10²¹ V/m², Vzz comes out as +5.82 (asymmetry 0.39) at Ce. That isn't given as a value, since the f shell may be partly filled, and this calculation can't be relied on for which of its orbitals are filled.", "By Löwdin's projections, Cl1's p orbital along the axis of Vzz holds 1.82 electrons, and the two across it 1.83 each on average; Cl2's p orbital along the axis of Vzz holds 1.83 electrons, and the two across it 1.83 each on average; Cl3's p orbital along the axis of Vzz holds 1.83 electrons, and the two across it 1.83 each on average. These counts move charge from anions to cations, so they compare only between sites with like neighbours, and to about 0.03 electron. In our tests an imbalance of under 0.2 electron followed the gradient poorly.", "Where the asymmetry is near 1, Vzz's sign and axis say little.", "The remaining notes are on the crystal's structure and ground state.", "The magnetic order is undecided, since the lowest states are too close to rank with confidence.", "The gap depends on the order: in r²SCAN+U and on the same k-points, another state, with opposed spins and no net moment, has a gap that is 0.14 eV wider.", "The electrons with a U may settle in several states, and this is the lowest that a search found in this cell."]}, "run_times": {"this_property": ["r²SCAN+U single point with electric field gradients (12 atoms, 192 k-points, spin-polarised): 31 s on 16 vCPUs (Intel Xeon).", "r²SCAN+U single point (12 atoms, 192 k-points, spin-polarised): 56 s on 16 vCPUs (Intel Xeon).", "Together these used 23 vCPU-minutes."]}}